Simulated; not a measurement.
{"formula": "Cu3S2F2", "space_group": "P2_1/c", "property": "relaxed structure and formation energy", "method": {"name": "r²SCAN", "program": "dft", "known_error": "On compounds other than oxides and halides in our tests, it missed measured formation enthalpies by 0.06 eV per atom and volumes by 1.6% on average. Its competing phases and elements may have used any of our builds. Put on one zero, their energies agreed within 0.13 meV per atom in nine of ten, but about one magnetic run in fifty ended in another state."}, "notes": ["The hull is built from a list of measured and predicted phases of these elements, in the same method. Most of those were relaxed by a learned potential and then loosely by DFT, which in a few left the potential's cell as it was.", "In our tests the cohesive energies of 22 transition metals missed by 0.4 eV per atom on average, and a compound carries its elements' errors in proportion.", "A label such as Cu1 counts that element's sites, in the structure's order.", "The formation energy is relative to fcc Cu, orthorhombic S₈ and F₂ molecules.", "Our list of phases has no other structure of this formula, so none was compared.", "r²SCAN can give a metal moments that are too large, or that the real one lacks, and can choose the wrong order."], "caution": "Some of these results are doubtful; see the notes after them.", "structure": {"cell": {"a": 5.289, "b": 7.77, "c": 6.113, "beta": 120.34}, "sites": [["Cu", "2a", 0, 0, 0], ["Cu", "4e", 0.3434, 0.0821, 0.7012], ["S", "4e", 0.4019, 0.1562, 0.0774], ["F", "4e", 0.1408, 0.517, 0.8611]], "relaxed_in": "r²SCAN", "before_relaxation": {"source": "a calculated one from the Alexandria database", "space_group": "P2_1/c", "cell": {"a": 5.703, "b": 7.477, "c": 6.138, "beta": 119.68}, "sites": [["Cu", "2a", 0, 0, 0], ["Cu", "4e", 0.3395, 0.0754, 0.6988], ["S", "4e", 0.3781, 0.1494, 0.0708], ["F", "4e", 0.1428, 0.5346, 0.8636]]}}, "values": {"formation_energy_eV_per_atom": -0.833, "energy_above_hull_meV_per_atom": 119, "cohesive_energy_eV_per_atom": 3.6, "band_gap_eV": 0.0, "states_at_fermi_level_per_eV_per_atom": 0.17, "unenhanced_sommerfeld_coefficient_mJ_per_K2_per_mol_of_atoms": 0.4, "density_g_per_cm3": 4.48, "volume_Å3_per_atom": 15.49, "magnetic_order": "antiferromagnetic", "kind_of_order_is_decided_in_this_method": true, "net_moment_μB_per_formula_unit": 0.0, "dimensions_of_bonding": 3, "is_polar": false, "nearest_neighbours_Å": {"Cu–F": 1.94, "Cu–S": 2.24}, "neighbours": {"Cu1": "2 F at 1.94 Å (180° apart) and 2 S at 2.28 Å [CuF₂S₂ square]", "Cu2": "2 F at 1.95 and 2.44 Å and 3 S (1 at 2.24, 1 at 2.25 and 1 at 2.29 Å) [distorted CuF₂S₃ trigonal bipyramid]", "S": "4 Cu at 2.24 to 2.29 Å", "F": "3 Cu (1 at 1.94, 1 at 1.95 and 1 at 2.44 Å, the nearest two 151° apart)"}, "shortest_distances_of_other_pairs_Å": {"Cu–Cu": 3.07}, "lowest_mixture_of_other_formulas": [{"formula": "CuS", "space_group": "R-3m", "share_of_atoms": 0.571, "formation_energy_eV_per_atom": -0.293, "structure_is_from": "our own calculations"}, {"formula": "CuF2", "space_group": "P2_1/c", "share_of_atoms": 0.429, "formation_energy_eV_per_atom": -1.833, "structure_is_from": "the Materials Project"}], "energy_above_that_mixture_meV_per_atom": 119}, "notes_on_the_results": {"notes": ["DFT reaches this structure both by itself and after a learned potential has taken the relaxation's first steps. No distortion of lower symmetry was looked for, except any that an order of spins or orbitals brings, so the crystal may be unstable against one.", "The states at the Fermi level are averaged over about 0.1 eV. Its bands overlap so little that this average may be what gives it most of them, so they and the Sommerfeld coefficient are only rough.", "Through its 2 S and 2 F, Cu1 shares edges with 2 Cu, and corners with 6 Cu (Cu–S/F–Cu 84 to 151°). Through its 3 S and 2 F, Cu2 shares edges with 3 Cu, and corners with 7 Cu (Cu–S/F–Cu 84 to 151°).", "The CuS in the mixture lies 8 meV per atom below a measured form, which is in space group P6_3/mmc (COD 9009723).", "It has no gap, as the valence and conduction bands overlap, by at least 0.07 eV.", "Its bands, in r²SCAN, touch or overlap only slightly, and that functional can close a real gap."]}, "run_times": {"relaxation_and_ground_state": ["The learned potential PET-MAD, first guess at the structure, which DFT may not use (14 atoms): 18 s on 4 vCPUs (AMD EPYC).", "r²SCAN single point, 2 runs (14 atoms, 48 k-points, spin-polarised): 17 s each on 4 vCPUs (AMD EPYC).", "r²SCAN single point, 21 runs: from 10 s (14 atoms, 210 k-points, light settings) to 63 s (28 atoms, 192 k-points, spin-polarised) on 16 vCPUs (AMD EPYC), summing to 11 min.", "r²SCAN relaxation, 5 runs (spin-polarised): from 11 s (14 atoms, 72 k-points, 2 steps) to 64 s (28 atoms, 90 k-points, 8 steps) on 16 vCPUs (AMD EPYC), summing to 2.5 min.", "r²SCAN single point with band energies, 3 runs (28 atoms, 192 k-points, spin-polarised): from 67 s (bands at 25 k-points) to 2.1 min (bands at 168 k-points) on 16 vCPUs (AMD EPYC), summing to 4.5 min.", "Together these used 4.8 vCPU-hours."]}}